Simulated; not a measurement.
{"formula": "BaCo2(PO4)2", "space_group": "R-3", "property": "phonon spectrum", "method": {"name": "harmonic phonons by finite displacements in r²SCAN+U", "program": "The DFT code for the forces and phonopy 4.13 for the interpolation, with our own scripts for the force constants and sums", "known_error": "In our tests of r²SCAN on magnetic insulators, mostly with a U, the highest optical frequency at Γ, without any longitudinal shift, was typically 1% from the measured one and at worst 35% (17 crystals), and the entropy, which lacks the spins' part, up to 22% too low (4)."}, "notes": ["Those differ slightly, which adds to the error of any difference between the runs, and can by itself fail a check.", "The force constants are from frozen waves at 8 distinct wavevectors, on a superlattice that is at least 19 Å across.", "The LO–TO splitting is from Born charges and ε∞ found by perturbation theory with PBEsol+U, on the crystal as relaxed in PBEsol+U, with a U of 3.32 eV on Co, so the longitudinal modes and the highest frequency are less sure than the rest.", "The sums over the modes are given whether or not the crystal survives to each temperature, and leave out anharmonicity, thermal expansion and the spins' part.", "An instability between the calculated wavevectors could be missed, as could a weak one to a uniform strain.", "The Debye temperature is that of a Debye spectrum with the same mean frequency, and can lie far from the usual one, which rests on the sound waves.", "The dispersion's lines are in the reciprocal axes of the conventional cell, and run from Γ up to the wave that doubles the primitive cell. A point with * is interpolated, which is least sure for the lowest branches, and can make a real mode imaginary. At ζ = 0 the longitudinal modes have their shift for that direction.", "Wavevectors q are in the reciprocal axes of the conventional cell.", "The remaining notes are on the crystal's structure and ground state.", "In our tests on oxides, the gap in r²SCAN with a U missed measured ones by 0.5 eV on average, and was about as often too wide as too narrow.", "r²SCAN+U can choose the wrong magnetic order, or give one to a crystal that really has none."], "caution": "The crystal's structure or ground state is in some doubt; see the notes after the results.", "values": {"has_imaginary_modes": false, "highest_frequency_cm-1": 1168, "optical_frequencies_at_gamma_cm-1": [85, 85, 97, 141, 179, 179, 192, 192, 194, 194, 262, 262, 269, 269, 272, 295, 367, 421, 434, 434, 460, 460, 506, 563, 583, 583, 593, 593, 918, 923, 923, 930, 930, 939, 1085, 1166], "frequencies_at_zone_boundary_cm-1": {"q = (0, 0, 3/2)": [60, 60, 61, 61, 69, 107, 142, 151, 151, 189, 189, 232, 232, 258, 258, 264, 264, 276, 331, 366, 422, 426, 426, 464, 464, 534, 563, 585, 585, 591, 591, 923, 923, 930, 930, 933, 939, 1165, 1167], "q = (0, 1/2, 1)": [67, 74, 100, 116, 125, 150, 167, 171, 172, 189, 200, 227, 238, 243, 248, 257, 259, 283, 286, 322, 352, 438, 454, 466, 468, 506, 553, 595, 596, 599, 605, 918, 922, 947, 950, 957, 1037, 1102, 1107], "q = (1/2, 0, 1/2)": [68, 74, 99, 111, 113, 150, 153, 167, 192, 197, 208, 224, 236, 238, 252, 257, 260, 280, 291, 319, 353, 430, 457, 466, 472, 506, 553, 594, 597, 598, 605, 916, 923, 948, 951, 953, 1042, 1096, 1112]}, "dispersion_cm-1": {"(ζ, 0, 0)": {"ζ = 0": [0, 0, 0, 85, 94, 97, 141, 179, 179, 192, 194, 194, 203, 262, 269, 269, 272, 295, 320, 367, 421, 434, 434, 460, 462, 506, 563, 583, 593, 593, 603, 917, 923, 930, 930, 939, 1025, 1085, 1166], "ζ = 3/4": [56, 68, 80, 93, 98, 138, 141, 163, 176, 200, 214, 219, 230, 247, 255, 260, 265, 283, 300, 341, 381, 430, 448, 467, 470, 510, 557, 591, 592, 596, 606, 919, 927, 931, 939, 952, 1005, 1121, 1138], "ζ = 3/2": [67, 74, 100, 116, 125, 150, 167, 171, 172, 189, 200, 227, 238, 243, 248, 257, 259, 283, 286, 322, 352, 438, 454, 466, 468, 506, 553, 595, 596, 599, 605, 918, 922, 947, 950, 957, 1037, 1102, 1107]}, "(ζ, ζ, 0)": {"ζ = 0": [0, 0, 0, 85, 94, 97, 141, 179, 179, 192, 194, 194, 203, 262, 269, 269, 272, 295, 320, 367, 421, 434, 434, 460, 462, 506, 563, 583, 593, 593, 603, 917, 923, 930, 930, 939, 1025, 1085, 1166], "ζ = 1/3*": [68, 92, 92, 116, 127, 129, 156, 170, 185, 205, 212, 219, 234, 241, 245, 259, 260, 267, 294, 318, 345, 443, 448, 467, 472, 503, 552, 591, 595, 601, 608, 916, 924, 944, 945, 1006, 1008, 1097, 1108], "ζ = 1/2": [67, 74, 100, 116, 125, 150, 167, 171, 172, 189, 200, 227, 238, 243, 248, 257, 259, 283, 286, 322, 352, 438, 454, 466, 468, 506, 553, 595, 596, 599, 605, 918, 922, 947, 950, 957, 1037, 1102, 1107]}, "(0, 0, ζ)": {"ζ = 0": [0, 0, 0, 85, 85, 138, 141, 179, 179, 192, 192, 194, 194, 262, 262, 269, 269, 272, 328, 367, 421, 434, 434, 460, 460, 530, 563, 583, 583, 593, 593, 923, 923, 930, 930, 932, 939, 1158, 1166], "ζ = 3/4*": [32, 32, 41, 80, 80, 125, 141, 161, 161, 189, 189, 218, 218, 262, 262, 266, 266, 275, 329, 367, 422, 430, 430, 462, 462, 532, 563, 584, 584, 592, 592, 923, 923, 930, 930, 932, 939, 1161, 1168], "ζ = 3/2": [60, 60, 61, 61, 69, 107, 142, 151, 151, 189, 189, 232, 232, 258, 258, 264, 264, 276, 331, 366, 422, 426, 426, 464, 464, 534, 563, 585, 585, 591, 591, 923, 923, 930, 930, 933, 939, 1165, 1167]}}, "density_of_states": {"bin_width_cm-1": 100, "percent_of_modes": [9, 16, 22, 6, 10, 12, 3, 0, 0, 13, 3, 4]}, "mean_frequency_cm-1": 447, "mean_frequency_by_element_cm-1": {"Ba": 85, "Co": 210, "P": 636, "O": 504}, "debye_temperature_of_the_mean_frequency_K": 857, "widest_gap_cm-1": 304, "branch_groups": [{"branches": 25, "range_cm-1": [0, 473], "kinetic_energy_percent": {"O": 56, "Co": 24, "Ba": 12}}, {"branches": 1, "range_cm-1": [503, 534], "kinetic_energy_percent": {"O": 77, "P": 23}}, {"branches": 1, "range_cm-1": [552, 563], "kinetic_energy_percent": {"O": 83, "P": 17}}, {"branches": 4, "range_cm-1": [583, 612], "kinetic_energy_percent": {"O": 76, "P": 22}}, {"branches": 6, "range_cm-1": [916, 1042], "kinetic_energy_percent": {"O": 71, "P": 29}}, {"branches": 2, "range_cm-1": [1085, 1168], "kinetic_energy_percent": {"O": 58, "P": 42}}], "zero_point_energy_meV_per_atom": 83.1, "vibrational_free_energy_meV_per_atom": {"50 K": 83, "100 K": 81, "200 K": 73, "298 K": 57, "600 K": -23, "1000 K": -182}, "vibrational_entropy_J_per_K_mol_atoms": {"50 K": 1.4, "100 K": 4.8, "200 K": 12.0, "298 K": 18.2, "600 K": 32.0, "1000 K": 43.7}, "isochoric_heat_capacity_J_per_K_mol_atoms": {"50 K": 2.9, "100 K": 7.4, "200 K": 13.6, "298 K": 17.1, "600 K": 22.0, "1000 K": 23.7}, "isochoric_specific_heat_at_298_K_J_per_g_K": 0.5, "mean_on_site_force_constant_N_per_m": {"Ba": 70, "Co": 184, "P": 974, "O": 322}, "rms_displacement_along_one_axis_at_298_K_Å": {"Ba": 0.097, "Co": 0.077, "P": 0.068, "O": 0.088}, "rms_displacement_along_one_axis_at_0_K_Å": {"Ba": 0.04, "Co": 0.041, "P": 0.039, "O": 0.056}, "rms_displacement_by_axis_at_298_K_Å": {"Ba": {"c": 0.106, "perpendicular to c": 0.093}, "Co": {"c": 0.092, "perpendicular to c": 0.068}, "P": {"c": 0.076, "perpendicular to c": 0.063}, "O": {"c": 0.097, "perpendicular to c": 0.083}}}, "structure": {"cell": {"a": 4.86, "c": 23.264}, "sites": [["Ba", "3a", 0, 0, 0], ["Co", "6c", 0, 0, 0.1703], ["P", "6c", 0, 0, 0.4256], ["O", "6c", 0, 0, 0.3605], ["O", "18f", 0.0116, 0.309, 0.5526]], "relaxed_in": "r²SCAN+U (U = 2.3 eV on Co)", "starting_structure": "a measured one from the Crystallography Open Database"}, "ground_state": {"method": "r²SCAN+U", "program": "dft", "energy_above_hull_meV_per_atom": 0, "magnetic_order": "ferromagnetic", "kind_of_order_is_decided_in_this_method": false}, "notes_on_the_results": {"notes": ["The optical frequencies at Γ are without the shift of the longitudinal modes, which takes none above the highest.", "The zone's boundary is listed only where a wave doubles the cell. The softest mode there has 89% of its kinetic energy on Ba, and moves the atoms mostly perpendicular to c. Ba moves furthest.", "The forces are those of its calculated ferromagnetic order at 0 K.", "The remaining notes are on the crystal's structure and ground state.", "The magnetic order is undecided, since the lowest states are too close to rank with confidence."]}, "run_times": {"this_property": ["r²SCAN+U single point (13 atoms, 128 k-points, spin-polarised): 22 s on 4 vCPUs (AMD EPYC).", "r²SCAN+U single point, 42 runs (spin-polarised): from 15 s (13 atoms, 128 k-points) to 1.8 min (26 atoms, 64 k-points) on 16 vCPUs, summing to 29 min.", "r²SCAN+U single point, 101 runs (spin-polarised): from 35 s (26 atoms, 64 k-points) to 2.1 min (52 atoms, 32 k-points) on 16 vCPUs (AMD EPYC), summing to 2.0 h.", "PBEsol+U single point (13 atoms, 64 k-points, spin-polarised): 10 s on 4 vCPUs (AMD EPYC).", "PBEsol+U search for the lowest filling of the orbitals, 2 runs (13 atoms, 25 k-points, spin-polarised, light settings): 4 s to 2.0 min each on 4 vCPUs (AMD EPYC).", "PBEsol+U single point, 6 runs (13 atoms, spin-polarised): from 6 s (32 k-points, light settings) to 39 s (64 k-points) on 4 vCPUs (AMD EPYC), summing to 1.9 min.", "PBEsol+U relaxation (13 atoms, 64 k-points, spin-polarised, 7 steps): 16 s on 4 vCPUs (AMD EPYC).", "PBEsol+U single point with band energies, 2 runs (13 atoms, 256 k-points, spin-polarised): 11 s (bands at 45 k-points) and 13 s (bands at 70 k-points) on 16 vCPUs (AMD EPYC).", "PBEsol+U DFPT permittivity and Born charges with their ground state (13 atoms, 108 k-points, 144-point k-mesh for the field's response in a reduced basis, 400-point k-mesh for the sum of the electric susceptibility, spin-polarised): 2.5 min on 16 vCPUs (AMD EPYC).", "phonopy, phonon spectrum and thermal properties from given force constants (13 atoms): 6 s on 4 vCPUs (AMD EPYC).", "phonopy, phonon density of states from given force constants (13 atoms): 5 s on 4 vCPUs (AMD EPYC).", "phonopy, phonon dispersion from given force constants (13 atoms): 2 s on 4 vCPUs (AMD EPYC).", "Together these used 41 vCPU-hours."]}}